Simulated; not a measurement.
{"formula": "CaMn2(P2O7)2", "space_group": "P1", "property": "band gap", "method": {"name": "HSE06, without phonons or spin–orbit coupling", "program": "dft", "known_error": "In our tests on 44 magnetic insulators of 3d metals, HSE06 missed the measured gap, mostly an edge of absorption, by 0.7 eV on average, and was usually too wide."}, "notes": ["The least direct gap is taken within one spin.", "Excitations within a partly filled d shell can absorb light far below this gap.", "Coordinates of k are in the reciprocal axes of the conventional cell.", "The remaining notes are on the crystal's structure and ground state.", "r²SCAN+U can choose the wrong magnetic order, or give one to a crystal that really has none."], "caution": "The crystal's structure or ground state is in some doubt; see the notes after the results.", "structure": {"cell": {"a": 5.223, "b": 6.018, "c": 10.263, "alpha": 74.87, "beta": 86.92, "gamma": 74.64}, "sites": [["Ca", "1a", -0.0006, 0.0036, -0.0009], ["Mn", "1a", 0.0772, 0.9471, 0.6351], ["Mn", "1a", 0.0941, 0.5938, 0.2806], ["P", "1a", 0.2138, 0.4431, 0.5893], ["P", "1a", 0.5203, 0.045, 0.7798], ["P", "1a", 0.6461, 0.5006, 0.1226], ["P", "1a", 0.9319, 0.118, 0.3301], ["O", "1a", 0.0187, 0.9385, 0.2433], ["O", "1a", 0.0345, 0.2784, 0.5969], ["O", "1a", 0.0948, 0.6236, 0.6692], ["O", "1a", 0.1367, 0.2626, 0.3172], ["O", "1a", 0.274, 0.5605, 0.4439], ["O", "1a", 0.3688, 0.0969, 0.9009], ["O", "1a", 0.354, 0.6325, 0.114], ["O", "1a", 0.4173, 0.8784, 0.7177], ["O", "1a", 0.4884, 0.2885, 0.6595], ["O", "1a", 0.6639, 0.3003, 0.2669], ["O", "1a", 0.7583, 0.373, 0.018], ["O", "1a", 0.8205, 0.9628, 0.8032], ["O", "1a", 0.8151, 0.6647, 0.1477], ["O", "1a", 0.8724, -0.0009, 0.4724]], "relaxed_in": "r²SCAN+U (U = 1.7 eV on Mn)", "starting_structure": "a calculated one from the Alexandria database"}, "values": {"band_gap_eV": 3.2, "gap_type": "indirect", "valence_top_at": "zone-boundary point k = (0.5, 0, 0)", "conduction_bottom_at": "Γ", "least_direct_gap_eV": 3.25, "least_direct_gap_at": "zone-boundary point k = (0.5, 0, 0)", "sizes_of_the_largest_moments_within_atomic_spheres_μB": {"Mn": 3.28}}, "ground_state": {"method": "r²SCAN+U", "program": "dft", "energy_above_hull_meV_per_atom": 42, "band_gap_eV": 1.68, "magnetic_order": "ferromagnetic", "kind_of_order_is_decided_in_this_method": false}, "notes_on_the_results": {"notes": ["Both edges belong to the majority spin.", "The remaining notes are on the crystal's structure and ground state.", "Another structure of this formula, one from the Materials Project in space group P1 too but with its atoms arranged differently, lies 14 meV per atom below the crystal.", "The magnetic order is undecided, since the lowest states are too close to rank with confidence."]}, "run_times": {"this_property": ["HSE06 single point with band energies (21 atoms, 24 k-points, bands at 5 k-points, spin-polarised): 60 s on 16 vCPUs (AMD EPYC)."]}}